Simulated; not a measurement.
{"formula": "SrRuRhB2", "space_group": "I-4m2", "property": "orbital make-up of the electronic states", "method": {"name": "r²SCAN, with Löwdin's projections of the states", "program": "our DFT code", "known_error": "In our tests on 61 crystals, our DFT code and VASP agreed within 0.05 eV on a centre and 1 point on a share nine times in ten, but another choice of orbitals often changes a share by 10 to 60% of itself, and typically moves a centre by 0.1 eV, or by 0.3 for an early metal's d and 0.7 for a metal's p."}, "notes": ["Our DFT code projects the states on free atoms' orbitals, made orthogonal by Löwdin's method, and our own script averages over energy, so counts and shares are approximate.", "A shell's centre is the mean energy of the middle 80% of its filled states, over all its element's atoms, and its marks are the means around their 10% and 90% points. Its count includes its share of the bonds, so a formally empty shell has one too.", "Energies are from the Fermi level, and states are counted down to −12 eV, or −17 for B 2p. A shell may have gaps between its marks, so its centre is a mean and needn't be a level. Weight in a distant band can pull a mark far out, and the centre too.", "Densities of states are of both spins, and are converged to about 5%, except beside narrow peaks and in dips. Those at the Fermi level are averaged over about 0.1 eV, so beside a steep edge they take in its tail.", "The rest of the states lies in shells that aren't named, such as most elements' outer s, or in no orbital, as between the atoms. Most metals' empty p shells aren't projected on, so their neighbours' counts and shares take in part of that weight.", "The empty d shell of Sr is projected on for the shares, and not for the counts.", "The d shell of Sr is wide enough to take in part of the neighbours' states, so its weight at the Fermi level can be too high."], "values": {"filled_shells": {"Ru 4d": {"electrons_per_atom": 7.4, "centre_eV": -2.86, "lower_mark_eV": -6.1, "upper_mark_eV": -0.9}, "Rh 4d": {"electrons_per_atom": 8.2, "centre_eV": -3.43, "lower_mark_eV": -6.2, "upper_mark_eV": -1.3}, "B 2p": {"electrons_per_atom": 2.4, "centre_eV": -3.63, "lower_mark_eV": -5.6, "upper_mark_eV": -1.5}}, "states_at_the_fermi_level_per_eV_per_atom": 0.33, "mean_states_per_eV_per_atom_in_ranges_from_the_fermi_level": {"−1.5 to 0 eV": 0.43, "−0.3 to 0 eV": 0.39, "0 to 0.3 eV": 0.33, "0 to 1.5 eV": 0.28}, "shares_at_the_fermi_level_percent": {"Ru 4d": 28, "B 2p": 26, "Sr 4d": 18, "Rh 4d": 18, "the rest": 9}, "states_at_the_fermi_level_per_eV_per_atom_of_its_element": {"Sr 4d": 0.3, "Ru 4d": 0.47, "Rh 4d": 0.29, "B 2p": 0.22}}, "structure": {"cell": {"a": 3.974, "c": 10.457}, "sites": [["Sr", "2a", 0, 0, 0], ["Ru", "2c", 0, 0.5, 0.25], ["Rh", "2d", 0, 0.5, 0.75], ["B", "4e", 0, 0, 0.3119]], "relaxed_in": "r²SCAN", "starting_structure": "a calculated one from the Alexandria database"}, "ground_state": {"method": "r²SCAN", "program": "our DFT code", "energy_above_hull_meV_per_atom": 4, "magnetic_order": "none"}, "notes_on_the_results": {"notes": ["Within 1.5 eV of the Fermi level the density of states, per eV and atom and averaged over about 0.1 eV, is highest (0.70) at −1.00 eV. Within 1.5 eV of the Fermi level it is lowest (0.019) at +0.75 eV."]}, "run_times": {"this_property": ["Our DFT code, r²SCAN single point with density of states, 2 runs (5 atoms, 10×10×10 k-mesh, 18×18×18 k-mesh for the density of states): 41 to 50 s each on 4 vCPUs (AMD EPYC).", "Of these, the runs added for the analysis of the shells (methods run: r²SCAN) used 2.7 vCPU-minutes.", "Of these, the runs added for the analysis of the Fermi level (methods run: r²SCAN) used 3.3 vCPU-minutes.", "A calculation may also rest on runs that weren't added for it."]}}